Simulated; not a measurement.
{"formula": "CdCr2Se4", "space_group": "Fd-3m", "property": "relaxed structure and formation energy", "method": {"name": "r²SCAN", "program": "dft", "known_error": "On compounds other than oxides and halides in our tests, it missed measured formation enthalpies by 0.06 eV per atom and volumes by 1.6% on average. Its competing phases and elements may have used any of our builds. Put on one zero, their energies agreed within 0.13 meV per atom in nine of ten, but about one magnetic run in fifty ended in another state."}, "notes": ["A learned potential took the relaxation's first steps, and DFT finished it. No distortion of lower symmetry was looked for, except any that an order of spins or orbitals brings, so the crystal may be unstable against one.", "The hull is built from a list of measured and predicted phases of these elements, in the same method. Most of those were relaxed by a learned potential and then loosely by DFT, which in a few left the potential's cell as it was.", "In our tests the cohesive energies of 22 transition metals missed by 0.4 eV per atom on average, and a compound carries its elements' errors in proportion.", "The formation energy is relative to hcp Cd, antiferromagnetic bcc Cr and trigonal Se.", "Our list of phases has no other structure of this formula, so none was compared.", "r²SCAN can choose the wrong magnetic order, or give one to a crystal that really has none."], "caution": "Some of these results are doubtful; see the notes after them.", "structure": {"origin_choice": 2, "cell": {"a": 10.81}, "sites": [["Cd", "8a", 0.125, 0.125, 0.125], ["Cr", "16d", 0.5, 0.5, 0.5], ["Se", "32e", 0.2646, 0.2646, 0.2646]], "relaxed_in": "r²SCAN", "before_relaxation": {"source": "a measured one from the Crystallography Open Database", "space_group": "Fd-3m", "origin_choice": 2, "cell": {"a": 10.74}, "sites": [["Cd", "8a", 0.125, 0.125, 0.125], ["Cr", "16d", 0.5, 0.5, 0.5], ["Se", "32e", 0.2644, 0.2644, 0.2644]]}}, "values": {"formation_energy_eV_per_atom": -0.84, "energy_above_hull_meV_per_atom": 0, "cohesive_energy_eV_per_atom": 3.43, "band_gap_eV": 0.88, "gap_is_direct": false, "least_direct_gap_eV": 1.08, "density_g_per_cm3": 5.6, "volume_Å3_per_atom": 22.56, "magnetic_order": "ferromagnetic", "kind_of_order_is_decided_in_this_method": true, "net_moment_μB_per_formula_unit": 6.0, "dimensions_of_bonding": 3, "is_polar": false, "nearest_neighbours_Å": {"Cr–Se": 2.55, "Cd–Se": 2.61}, "neighbours": {"Cd": "4 Se at 2.61 Å [CdSe₄ tetrahedron]", "Cr": "6 Se at 2.55 Å [CrSe₆ octahedron, angles 83 to 97°]", "Se": "3 Cr at 2.55 Å and 1 Cd at 2.61 Å"}, "shortest_distances_of_other_pairs_Å": {"Cr–Cr": 3.82}, "lowest_mixture_of_other_formulas": [{"formula": "Cr2Se3", "space_group": "R-3", "share_of_atoms": 0.714, "formation_energy_eV_per_atom": -0.834, "structure_is_from": "the Materials Project"}, {"formula": "CdSe", "space_group": "P6_3mc", "share_of_atoms": 0.286, "formation_energy_eV_per_atom": -0.765, "structure_is_from": "the Materials Project"}], "energy_above_that_mixture_meV_per_atom": -25}, "measured": ["Measured at an unlisted temperature: a = 10.740 Å (Raccah et al., Journal of Applied Physics, 1966; COD 9012053). The relaxed volume is 2.0% larger. In the measured cell, the relaxed fractional coordinates put every atom within 0.01 Å of its measured place.", "The measured band gap is 1.16 eV, at 20 K, taken here to be of the form with space group Fd-3m (quoted by Efthimiopoulos et al., Physical Review B, 2016).", "The measured magnetic order is ferromagnetic, by SQUID magnetometry, on a polycrystal, at low temperature (Hejtmánek et al., arXiv:2603.00358, 2026).", "The measured net moment is 6 μB per formula unit, at a low temperature, by SQUID magnetometry, on a polycrystal (Hejtmánek et al., arXiv:2603.00358, 2026).", "The measured Curie temperature is 130 K (quoted by Rudolf et al., arXiv:cond-mat/0701080, 2007).", "The measured Weiss temperature is 184 K, from the magnetic susceptibility (quoted by Rudolf et al., arXiv:cond-mat/0701080, 2007).", "The measured spin-wave stiffness is 33.5 meV Å², from 0.35 to 5 K, from the magnons' heat capacity, on a polycrystal (Hejtmánek et al., Langmuir, 2026).", "The measured bulk modulus is 81 GPa, at 300 K, by x-ray diffraction under pressure, on a powder (Efthimiopoulos et al., Physical Review B, 2016).", "The measured Debye temperature is 237 K, from the low-temperature heat capacity, on a polycrystal (Hejtmánek et al., Langmuir, 2026).", "The measured pressure of the first change of structure is about 10 GPa, to a tetragonal structure, by x-ray diffraction, on a powder (quoted by Rabia et al., arXiv:1402.5852, 2014).", "The measured highest infrared-active phonon that isn't an LO mode is 288 cm⁻¹, by infrared spectroscopy (quoted by Kushwaha and Kushwaha, Indian Journal of Physics, 2007).", "A measured gap includes the effects of vibrations and of spin–orbit coupling, which usually narrow it, and an optical one is lower again by the exciton's binding. Where the gap is indirect, a value that isn't said to be direct or indirect may be the lowest direct gap.", "A real order can be non-collinear, or repeat over a longer distance than any of the few arrangements that are calculated.", "A measured moment includes the orbital part, which a calculation without spin–orbit coupling leaves out.", "Measured: band gap 1.16 eV (20 K).", "Measured: band gap 1.3 eV (300 K).", "Measured: band gap 1.32 eV (spinel).", "Measured: density 5.68 g/cm³ (spinel).", "Measured: density 5.702 g/cm³ (spinel, X-ray density).", "Measured: saturation moment per atom 0.8443 μB (single crystal, 4.5 K, dc saturation magnetization at 60 kOe).", "Measured: saturation moment per atom 0.771 μB (spinel, 4 K).", "Measured: volume 22.12 Å³/atom (diffraction)."], "notes_on_the_results": {"notes": ["Through its 4 Se, Cd shares corners with 12 Cr. Through its 6 Se, Cr shares edges with 6 Cr, and corners with 6 Cd.", "The relaxed crystal is itself among the listed phases, one from the Materials Project, and the Materials Project or the COD lists a sample in its space group.", "The band gap is indirect, from Γ to a point near k = (0.86, 0, 0). Both edges of the gap belong to the majority spin. The least direct gap within one spin lies at Γ. Here k is in the reciprocal axes of the conventional cell.", "Without a U, the gap in r²SCAN of a compound with moments on an open d shell can be several times too narrow."]}, "run_times": {"relaxation_and_ground_state": ["r²SCAN single point, 10 runs: from 7 s (14 atoms, 3×3×3 k-mesh, spin-polarised) to 1.7 min (28 atoms, 32 k-points, spin-polarised, light settings) on 4 vCPUs, summing to 5.2 min.", "r²SCAN relaxation (14 atoms, 4×4×4 k-mesh, spin-polarised, 5 steps): 22 s on 4 vCPUs (Intel Xeon 6975P-C).", "r²SCAN relaxation (28 atoms, 64 k-points, spin-polarised, 4 steps): 4 s on one H100 GPU.", "r²SCAN single point with band energies, 2 runs (14 atoms, 128 k-points, spin-polarised): 22 s (bands at 32 k-points) and 25 s (bands at 12 k-points) on 4 vCPUs.", "Together these used 25 vCPU-minutes and 4 s of an H100."]}}